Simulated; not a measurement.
{"formula": "Ba3Pb2(BO3)3Br", "space_group": "C222_1", "property": "electric field gradients and quadrupole couplings", "method": {"name": "r²SCAN", "program": "dft", "known_error": "In our tests on 74 crystals, 83 quadrupole couplings of various elements lay typically 10% from the measured ones, and within 25% four times in five, though small ones can be far off."}, "notes": ["The gradients are for atoms at rest. Vzz is the tensor's principal value of largest size. A coupling is the size of eQVzz/h, for the isotope's tabulated quadrupole moment Q (Stone, IAEA, INDC(NDS)-0833, 2021). A site's number counts its element's sites in the structure's order.", "Spin–orbit coupling is left out, which can move the gradients at and beside Pb. In our tests it moved some heavy elements' by next to nothing, and Bi's in Bi₂Se₃ by over half.", "We haven't compared a gradient at Pb with measurement, so the known error doesn't cover it.", "The remaining notes are on the crystal's structure and ground state.", "The gap in r²SCAN is typically 20 to 30% too narrow, by our tests.", "With spin–orbit coupling a gap in r²SCAN is usually too narrow, so it needn't be nearer the real one than the gap without."], "caution": "Some of these results are doubtful; see the notes after them.", "values": {"sites": {"Ba1": {"Vzz_1e21_V_per_m2": 11.2, "asymmetry": 0.76, "isotope": "137Ba", "quadrupole_coupling_size_MHz": 63.8, "highest_NQR_line_MHz": 34.9}, "Ba2": {"Vzz_1e21_V_per_m2": -8.9, "asymmetry": 0.81, "isotope": "137Ba", "quadrupole_coupling_size_MHz": 50.8, "highest_NQR_line_MHz": 28.0}, "Ba3": {"Vzz_1e21_V_per_m2": -11.6, "asymmetry": 0.68, "isotope": "137Ba", "quadrupole_coupling_size_MHz": 66.3, "highest_NQR_line_MHz": 35.7}, "Pb": {"Vzz_1e21_V_per_m2": -22.5, "asymmetry": 0.51}, "B1": {"Vzz_1e21_V_per_m2": 2.61, "asymmetry": 0.03, "isotope": "11B", "quadrupole_coupling_size_MHz": 2.56, "highest_NQR_line_MHz": 1.28}, "B2": {"Vzz_1e21_V_per_m2": 2.63, "asymmetry": 0.06, "isotope": "11B", "quadrupole_coupling_size_MHz": 2.59, "highest_NQR_line_MHz": 1.29}, "O1": {"Vzz_1e21_V_per_m2": -5.76, "asymmetry": 0.43, "isotope": "17O", "quadrupole_coupling_size_MHz": 3.57, "highest_NQR_line_MHz": 1.03}, "O2": {"Vzz_1e21_V_per_m2": -6.17, "asymmetry": 0.82, "isotope": "17O", "quadrupole_coupling_size_MHz": 3.82, "highest_NQR_line_MHz": 1.04}, "O3": {"Vzz_1e21_V_per_m2": 3.59, "asymmetry": 0.85, "isotope": "17O", "quadrupole_coupling_size_MHz": 2.22, "highest_NQR_line_MHz": 0.603}, "O4": {"Vzz_1e21_V_per_m2": -4.87, "asymmetry": 0.63, "isotope": "17O", "quadrupole_coupling_size_MHz": 3.01, "highest_NQR_line_MHz": 0.848}, "O5": {"Vzz_1e21_V_per_m2": -5.34, "asymmetry": 0.76, "isotope": "17O", "quadrupole_coupling_size_MHz": 3.31, "highest_NQR_line_MHz": 0.909}, "Br": {"Vzz_1e21_V_per_m2": 3.06, "asymmetry": 0.75, "Vzz_axis": "along b", "isotope": "79Br", "quadrupole_coupling_size_MHz": 22.9, "highest_NQR_line_MHz": 12.5}}}, "structure": {"cell": {"a": 10.576, "b": 14.161, "c": 8.139}, "sites": [["Ba", "4a", 0.2399, 0, 0], ["Ba", "4b", 0, 0.3481, 0.25], ["Ba", "4b", 0, 0.6485, 0.25], ["Pb", "8c", 0.1521, 0.1185, 0.4157], ["B", "4a", 0.619, 0, 0], ["B", "8c", 0.2121, 0.2179, 0.0422], ["O", "4a", 0.489, 0, 0], ["O", "8c", 0.139, 0.1622, 0.1439], ["O", "8c", 0.1636, 0.3033, 0.9892], ["O", "8c", 0.169, 0.3103, 0.4937], ["O", "8c", 0.1823, 0.4937, 0.8503], ["Br", "4b", 0, 0.9126, 0.25]], "relaxed_in": "r²SCAN", "starting_structure": "a calculated one from the Materials Project"}, "ground_state": {"method": "r²SCAN", "program": "dft", "energy_above_hull_meV_per_atom": 0, "magnetic_order": "none"}, "notes_on_the_results": {"notes": ["By Löwdin's projections, Br's p orbital along the axis of Vzz holds 1.82 electrons, and the two across it 1.81 each on average. These counts move charge from anions to cations, so they compare only between sites with like neighbours, and to about 0.03 electron. In our tests an imbalance of under 0.2 electron followed the gradient poorly.", "Where the asymmetry is near 1, Vzz's sign and axis say little."]}, "run_times": {"this_property": ["r²SCAN single point with electric field gradients (36 atoms, 72 k-points): 24 s on 16 vCPUs (AMD EPYC).", "r²SCAN single point (36 atoms, 72 k-points): 29 s on 16 vCPUs (AMD EPYC).", "Together these used 14 vCPU-minutes."]}}